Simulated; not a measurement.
{"formula": "Li2Ba2CeO5", "space_group": "C2/m", "property": "effective masses", "method": {"name": "r²SCAN without spin–orbit coupling or phonons, as the bare bands' conductivity masses, averaged over each edge's carriers at 300 K", "program": "The DFT code and BoltzTraP2 26.3.1"}, "notes": ["A carrier's mass is the harmonic mean over directions.", "The distance to the next band is the least at one k-point, among the states within 0.1 eV of the edge.", "A density-of-states mass gives the effective density of states at 300 K, and can lie under the conductivity mass where a band isn't parabolic.", "Values are capped at 50 mₑ. A heavier mass is only rough, and the interpolation's noise can make it far too light.", "Coordinates of k are in the reciprocal axes of the conventional cell.", "The remaining notes are on the crystal's structure and ground state.", "The gap in r²SCAN is typically 20 to 30% too narrow, by our tests."], "caution": "Some of these results are doubtful; see the notes after them.", "structure": {"cell": {"a": 11.68, "b": 3.605, "c": 8.012, "beta": 116.83}, "sites": [["Li", "4i", 0.4412, 0, 0.6779], ["Ba", "4i", 0.1744, 0, 0.7003], ["Ce", "2a", 0, 0, 0], ["O", "2d", 0, 0.5, 0.5], ["O", "4i", 0.1368, 0, 0.2962], ["O", "4i", 0.403, 0, 0.0675]], "relaxed_in": "r²SCAN", "starting_structure": "a calculated one, made by putting other elements into a structure from the Materials Project or the Crystallography Open Database and relaxing it with the learned potential PET-OMat"}, "values": {"electron_mass_mₑ": 21, "electron_masses_by_direction_mₑ": {"along b": 9.3, "along a": 31, "normal to the ab plane": "over 50"}, "electron_density_of_states_mass_mₑ": 13, "effective_density_of_conduction_states_at_300_K_per_cm3": 1.2e+21, "conduction_bottom_at": "zone-boundary point k = (1, 0, −0.5)", "distance_to_the_next_conduction_band_eV": 0.17, "hole_mass_mₑ": 2.5, "hole_masses_by_direction_mₑ": {"at 14° from the normal to the bc plane": 1.5, "along b": 3.0, "at 14° from c": 4.2}, "hole_density_of_states_mass_mₑ": 5.2, "effective_density_of_valence_states_at_300_K_per_cm3": 3e+20, "valence_top_at": "zone-boundary point k = (0.5, 0.5, −0.5)", "distance_to_the_next_valence_band_eV": 0.08}, "ground_state": {"method": "r²SCAN", "program": "dft", "energy_above_hull_meV_per_atom": 1, "magnetic_order": "none"}, "notes_on_the_results": {"notes": ["Electrons, whose edge lies at the zone-boundary point k = (1, 0, −0.5): 9.35 mₑ along b, 30.8 along a and 480 normal to the ab plane, with a harmonic mean of 21.2. Their density-of-states mass, with all bands and valleys, is 13.3 mₑ. At the edge's own wavevector, the next band lies 0.22 eV higher. Among the states within 0.1 eV of the edge, that vertical distance falls to about 0.17 eV.", "The conduction band may be cerium's 4f, which r²SCAN misplaces."], "on_the_method": {"known_error": "We have no test on bands as narrow as its electrons', whose masses depend strongly on the functional, and whose real carriers often hop as small polarons."}}, "run_times": {"this_property": ["r²SCAN single point with band energies (10 atoms, 81 k-points, bands at 111 k-points): 17 s on 4 vCPUs (Intel Xeon).", "r²SCAN single point with band energies, 4 runs (10 atoms, 81 k-points): from 5 s (bands at 295 k-points) to 10 s (bands at 320 k-points) on 16 vCPUs, summing to 26 s.", "BoltzTraP2, band interpolation and Boltzmann transport (10 atoms, 7 bands, 631 irreducible k-points): 11 s on 4 vCPUs (AMD EPYC).", "Together these used 8.8 vCPU-minutes."]}}